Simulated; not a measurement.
{"formula": "Ti5Ta2Al2", "space_group": "C2/m", "property": "magnetic ground state among collinear orders", "method": {"name": "r²SCAN", "program": "our DFT code", "known_error": "On metals with no moment on V to Ni or in an f shell in our tests, it told rightly whether a magnet has a net moment or is an antiferromagnet in 4 of 7, gave moments to 7 of 18 that have no magnetic order, and made weak magnets' moments several times too large. Its competing phases and elements may have used any of our builds. Put on one zero, their energies agreed within 0.13 meV per atom in nine of ten, but about one magnetic run in fifty ended in another state."}, "notes": ["The moments are spins alone, and a site's is that within a sphere whose radius is about 0.4 of its atom's shortest bond.", "A label such as Ti1 counts that element's sites, in the structure's order.", "The values with spin–orbit coupling rest on a further run, with no atom moved and the spins started along c. All the others leave it out.", "r²SCAN can give a metal moments that are too large, or that the real one lacks, and can choose the wrong order."], "caution": "Some of these results are doubtful; see the notes after them.", "structure": {"cell": {"a": 9.693, "b": 3.669, "c": 9.138, "beta": 109.37}, "sites": [["Ti", "2a", 0, 0, 0], ["Ti", "4i", 0.3308, 0, 0.442], ["Ti", "4i", 0.3361, 0, 0.7746], ["Ta", "4i", 0.3333, 0, 0.1144], ["Al", "4i", 0.0017, 0, 0.337]], "relaxed_in": "r²SCAN", "starting_structure": "a calculated one from the Alexandria database"}, "values": {"magnetic_order": "antiferromagnetic", "kind_of_order_is_decided_in_this_method": false, "net_moment_μB_per_formula_unit": 0.0, "site_moments_μB": {"Ti1": [0.53, -0.53], "Ti2": [0.31, -0.31], "Ti3": [0.4, -0.4], "Ta": [0.06, -0.06]}, "with_spin_orbit": {"sizes_of_spin_moments_μB": {"Ti": {"from": 0.31, "to": 0.52}}}, "without_it_on_the_same_k_points": {"sizes_of_spin_moments_μB": {"Ti": {"from": 0.32, "to": 0.53}}}, "list_of_orders": [{"order": "the ground state's order (spins opposed in none of the Ti2–Ti3 pairs at 2.80 Å, none of the Ti1–Ti3 pairs at 2.82 Å, all of the Ti2–Ti2 pairs at 2.83 Å, all at 3.08 Å and none of the Ti1–Ti3 pairs at 4.38 Å)", "energy_meV_per_magnetic_atom": -3.6}, {"order": "parallel spins (0.4 μB on only 3/5 of the Ti)", "energy_meV_per_magnetic_atom": 0}, {"order": "spins opposed in none of the Ti2–Ti3 pairs at 2.80 Å, none of the Ti1–Ti3 pairs at 2.82 Å, all of the Ti2–Ti2 pairs at 2.83 Å, none at 3.08 Å and all of the Ti1–Ti3 pairs at 4.38 Å", "energy_meV_per_magnetic_atom": 0.9}]}, "ground_state": {"method": "r²SCAN", "program": "our DFT code", "energy_above_hull_meV_per_atom": 83}, "repeats": [{"of": "relaxation and ground state", "report": ["VASP relaxed Ti₅Ta₂Al₂ again in r²SCAN, from our DFT code's structure but with its own starting spins, with VASP's own PAW files and energies of the elements. Our DFT code's values are in brackets.", "It has space group C2/m, with a = 9.710 Å (9.693 Å), b = 3.660 Å (3.669 Å), c = 9.147 Å (9.138 Å), β = 109.47° (109.37°), and no atom shifted by more than 0.005 Å within the cell.", "Formation energy: −0.175 eV per atom (−0.175).", "Volume: 17.03 Å³ per atom (17.03).", "Gap: 0.00 eV (0.00).", "Net moment: 0.00 μB per formula unit (0.00).", "Largest site moment: 0.53 μB (0.53).", "Magnetism: undecided, since the lowest states are too close to rank with confidence. One has a net moment of 1.7 μB per formula unit, and the results here are for another, which is antiferromagnetic, with no net moment. Spins are parallel out to 2.82 Å, and opposed in all of the Ti2–Ti2 pairs at 2.83 Å and in all of the Ti2–Ti3 pairs at 3.02 Å. The moments within atomic spheres, whose radii are about 0.4 of each atom's shortest bond and so grow with it, are Ti1 ±0.53, Ti2 ±0.33, Ti3 ±0.41, Ta ±0.07 μB.", "This is the lowest state found from 15 collinear starts. On the structure relaxed from parallel spins, rougher runs with fewer k-points give the states these energies in meV per Ti, by the share of pairs that are opposed: this order (none of Ti2–Ti3 at 2.80 Å, none of Ti1–Ti3 at 2.82 Å, all of Ti2–Ti2 at 2.83 Å, all at 3.07 Å and none of Ti1–Ti3 at 4.36 Å), −3.7; parallel (0.4 μB on only 3/5 of the Ti), 0; none of Ti2–Ti3 at 2.80 Å, none of Ti1–Ti3 at 2.82 Å, all of Ti2–Ti2 at 2.83 Å, none at 3.07 Å and all of Ti1–Ti3 at 4.36 Å (0.3 μB on Ti), +0.5. With each relaxed and with the full k-points, this state lies 4.5 meV per Ti below parallel spins. The list leaves out further states, from +3.6 up."], "run_times": {"this_calculation": ["VASP, r²SCAN single point, 2 runs (9 atoms, light settings): 4.7 min (36 k-points, spin-polarised) and 7.0 min (180 k-points) on 4 vCPUs (AMD EPYC).", "VASP, r²SCAN single point, 18 runs (spin-polarised): from 4.1 min (9 atoms, 180 k-points, light settings) to 93 min (36 atoms, 48 k-points, light settings) on 16 vCPUs, summing to 6.9 h.", "The learned potential PET-OMat, finite-difference Hessian to precondition DFT's relaxation, 4 runs: from 9 s (9 atoms) to 11 s (18 atoms) on 4 vCPUs (Intel Xeon), summing to 38 s.", "VASP, r²SCAN relaxation, 2 runs (9 atoms, spin-polarised): 10 min (128 k-points, 3 steps) and 12 min (288 k-points, 2 steps) on 16 vCPUs (AMD EPYC).", "VASP, r²SCAN relaxation, 2 runs (18 atoms, spin-polarised): 27 min (80 k-points, 3 steps) and 33 min (192 k-points, 2 steps) on 32 vCPUs.", "VASP, r²SCAN single point with band energies (18 atoms, 192 k-points, bands at 146 k-points, spin-polarised): 54 min on 32 vCPUs (Intel Xeon).", "Together these used 178 vCPU-hours."]}}], "notes_on_the_results": {"notes": ["By their coarse meshes of k-points, the list's energies can be several meV off.", "The magnetic order is undecided, since the lowest states are too close to rank with confidence. One of them has a net moment of 1.7 μB per formula unit, and the values are for another. Spins are parallel out to 2.79 Å, and opposed in all of the Ti2–Ti2 pairs at 2.84 Å and in all of the Ti2–Ti3 pairs at 3.02 Å.", "This is the lowest state found from 15 collinear starts. The list's distances and energies, per Ti, are from rougher runs with fewer k-points, on the structure relaxed from parallel spins. With the two compared states relaxed and with the full k-points, this state lies 3.9 meV per Ti below parallel spins. The list leaves out further states, from +3.2 up."]}}